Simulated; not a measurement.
{"formula": "ScAlCO", "space_group": "P6_3mc", "property": "surface energy and band edges", "of": {"face": "(1 0 -1 0)", "termination": "half a plane of Al2O2, with ScC at 0.94 Å beneath it as cut"}, "method": {"name": "r²SCAN on a slab, with HSE06 for the band edges that are marked so", "program": "dft", "known_error": "In our tests on ten faces, ionisation energies were on average 0.4 eV off in HSE06 and 0.8 in r²SCAN, and up to 1.1 and 1.7 too low (MgO), and seven faces' affinities 0.3 and 0.4 eV off on average, and up to 0.9 and 1.2; the surface energy is untested."}, "notes": ["The cut leaves half of one plane on each side, and a face that ends in a whole plane can have very different values.", "The cut breaks 6.1 Al–C (2.04 Å), 6.1 Sc–C (2.34 Å) and 6.1 Sc–O (2.17 Å) bonds per nm², besides 12.1 Sc–Al (2.89 Å) contacts, for the two new faces together.", "The slab is bare and stoichiometric. A learned potential (PET-OMat) chose its cut and starting positions, from which r²SCAN relaxed it, with its middle held. A reconstruction may have been missed.", "The remaining notes are on the crystal's structure and ground state.", "The gap in r²SCAN is typically 20 to 30% too narrow, by our tests."], "values": {"surface_energy_J_per_m2": 1.63, "ionisation_energy_eV": 4.14, "electron_affinity_eV": 2.63, "ionisation_energy_hse06_eV": 4.41, "electron_affinity_hse06_eV": 2.24, "gap_at_face_eV": 1.51, "tensile_surface_stress_averaged_over_directions_N_per_m": 1.4, "outer_atoms_move_out_from_slab_middle_A": {"Al": -0.35, "O": -0.09}}, "structure": {"cell": {"a": 3.245, "c": 10.177}, "sites": [["Sc", "2b", "1/3", "2/3", 0], ["Al", "2a", 0, 0, 0.2167], ["C", "2b", "1/3", "2/3", 0.6381], ["O", "2a", 0, 0, 0.3932]], "relaxed_in": "r²SCAN", "starting_structure": "a calculated one from the Materials Project", "slab": {"atoms": 48, "thickness_A": 16.9, "surface_cell": {"a": 3.24, "b": 10.18, "gamma": 90.0}}}, "ground_state": {"method": "r²SCAN", "program": "dft", "energy_above_hull_meV_per_atom": 0, "magnetic_order": "none"}, "run_times": {"this_property": ["The learned potential PET-OMat, first guess at the structure, which DFT may not use (8 atoms): 11 s on 4 vCPUs (Intel Xeon).", "The learned potential PET-OMat, screening and relaxations of candidate slabs, 5 runs (at most 128 atoms): from 39 s (1 face) to 6.1 min (12 faces) on 16 vCPUs, summing to 10 min.", "r²SCAN relaxation in a fixed cell, 4 runs (cell with vacuum): from 20 s (56 atoms, 6 k-points, 5 steps) to 42 s (88 atoms, 6 k-points, 5 steps) on 16 vCPUs, summing to 2.1 min.", "r²SCAN single point, 14 runs: from 6 s (8 atoms, 126 k-points) to 1.7 min (8 atoms, 2,295 k-points) on 4 vCPUs, summing to 8.1 min.", "r²SCAN single point, 10 runs (cell with vacuum): from 21 s (24 atoms, 289 k-points) to 2.1 min (64 atoms, 85 k-points) on 16 vCPUs (AMD EPYC), summing to 11 min.", "r²SCAN single point with band energies, 2 runs (cell with vacuum): 39 s (48 atoms, 14 k-points, bands at 23 k-points) and 88 s (88 atoms, 8 k-points, bands at 18 k-points) on 16 vCPUs (AMD EPYC).", "r²SCAN single point with band energies, 2 runs (8 atoms, bands at 1 k-point): 6 s (147 k-points) and 6 s (98 k-points) on 4 vCPUs (AMD EPYC).", "HSE06 single point with band energies (8 atoms, 147 k-points, bands at 2 k-points): 14 s on 16 vCPUs (AMD EPYC).", "HSE06 single point, 2 runs (cell with vacuum): 3.9 min (32 atoms, 8 k-points) and 8.8 min (56 atoms, 6 k-points) on 16 vCPUs (AMD EPYC).", "Together these used 11 vCPU-hours.", "These runs were for 7 cuts of its faces together."]}}